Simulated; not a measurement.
{"formula": "Ti5Si3", "space_group": "P6_3/mcm", "property": "the elastic constants, and the bulk, shear and Young's moduli", "method": {"name": "small strains, starting from the crystal as relaxed in r²SCAN+D4", "program": "our DFT code", "run_in": "r²SCAN+D4", "as_run": ["Our DFT code strained the relaxed crystal, in r²SCAN+D4."], "in_general": "The cell is strained slightly along each independent direction, its atoms are relaxed, and the elastic constants are read from the stresses, in the ground state's own method and magnetic order. The moduli are Hill's means for a dense polycrystal at 0 K. They say how a perfect crystal gives at first, and nothing of when it yields or breaks. Our DFT code, VASP or ABINIT gives the forces and stresses, and our own scripts fit the constants to them. Outside our DFT code they also relax the atoms, and they correct VASP's stress for its cutoff."}, "notes": ["Our DFT code strained the relaxed crystal, in r²SCAN+D4."], "values": {"bulk_modulus_in_GPa": 150, "shear_modulus_in_GPa": 104, "Young's_modulus_in_GPa": 254}, "structure": {"cell": {"a": 7.43, "c": 5.095}, "sites": [["Ti", "4d", "1/3", "2/3", 0], ["Ti", "6g", 0.2501, 0, 0.25], ["Si", "6g", 0.6078, 0, 0.25]], "relaxed_in": "r²SCAN+D4", "starting_structure": "a measured one from the Crystallography Open Database"}, "notes_on_the_results": {"notes": ["Elastic constants in GPa (atoms relaxed under strains of about 2%, x along a and y in the plane of a and b): C₁₁ = 306, C₁₂ = 118, C₁₃ = 55.5, C₃₃ = 290, C₄₄ = 104.", "A polycrystal, by Hill's mean: bulk modulus 150 GPa, shear modulus 104 GPa, Young's modulus 254 GPa, Poisson's ratio 0.22.", "A scan of these strained cells with the program dftd4 found no sharp step in D4."]}, "run_times": {"this_calculation": ["Our DFT code, r²SCAN+D4 relaxation in a fixed cell for the elastic constants, 5 runs (16 atoms, 1,053 k-points): from 27 s (4 steps) to 1.7 min (5 steps) on 16 vCPUs (AMD EPYC), summing to 5.0 min.", "dftd4, D4 dispersion coefficients under strain (16 atoms): 1 s on 4 vCPUs (AMD EPYC).", "Together these used 81 vCPU-minutes."]}}